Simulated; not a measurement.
{"formula": "Ag2HgOCl2", "space_group": "Cmc2_1", "property": "spin–orbit splittings at the band edges", "method": {"name": "r²SCAN with spin–orbit coupling", "program": "dft", "known_error": "In our tests on 11 semiconductors with no atom heavier than tellurium, r²SCAN's split-off energies were typically 5% under the measured ones (in Carrier and Wei, arXiv:cond-mat/0403409), while its gaps are usually too narrow, and its spin splittings have had only one test against measurement (Sakano et al., arXiv:1205.3005)."}, "notes": ["The bands, and so the gap, were made self-consistent with spin–orbit coupling, with no atom moved.", "Coordinates of k are in the reciprocal axes of the conventional cell.", "The remaining notes are on the crystal's structure and ground state.", "r²SCAN puts Cu's and Ag's filled d levels too high, so such a compound's gap is typically 1 to 2 eV too narrow, and can close."], "caution": "Some of these results are doubtful; see the notes after them.", "values": {"r²SCAN_gap_without_the_coupling_eV": 1.05, "r²SCAN_gap_with_the_coupling_eV": 1.03, "valence_top_at": "near k = (1, 0.11, 0)", "conduction_bottom_at": "Γ", "valence_spin_splitting_meV": 58, "valence_spin_splitting_coefficient_α_eV_Å": 0.34, "conduction_spin_splitting_meV": 0, "conduction_spin_splitting_coefficient_α_eV_Å": "under 0.05"}, "structure": {"cell": {"a": 11.243, "b": 7.291, "c": 6.546}, "sites": [["Ag", "8b", 0.1363, 0.0996, 0], ["Hg", "4a", 0, 0.4875, 0.3262], ["O", "4a", 0, 0.3369, 0.0675], ["Cl", "8b", 0.165, 0.219, 0.6182]], "relaxed_in": "r²SCAN", "starting_structure": "a calculated one, made by putting other elements into a structure from the Materials Project or the Crystallography Open Database and relaxing it with the learned potential PET-OMat"}, "ground_state": {"method": "r²SCAN", "program": "dft", "energy_above_hull_meV_per_atom": 34, "magnetic_order": "none"}, "notes_on_the_results": {"notes": ["r²SCAN's gap with the coupling, 1.03 eV, is well under HSE06's with spin–orbit coupling, 2.01, which can make the spin splittings many times too large.", "Without the coupling, neither edge is a threefold level that lies clear of the other bands, so no split-off energy is given.", "Spins at the valence edge: the band's two branches lie 58 meV apart. The edge lies 0.096 Å⁻¹ from the zone-boundary point k = (1, 0, 0), where time reversal makes them meet, and 16 meV higher than the band there. Near that point they part by 2αk, with a linear coefficient α of 0.34 eV Å along [0 1 0], 0.09 along [1 0 0], and next to nothing at right angles to both. The spins keep mostly to one axis, along [1 0 0]. Their component along it makes up 94% of their squared length, with each direction of k weighted by its splitting squared. Rashba's pattern makes up 74% of the spins' squared length, with the same weights.", "Spins at the conduction edge: the band's two branches lie within 1 meV of each other. Near Γ they have no splitting that is linear in k, or one with a coefficient under 0.05 eV Å. The fit gives about 0.013, which is too small to be resolved here."]}, "run_times": {"this_property": ["r²SCAN+SOC single point with band energies (12 atoms, 36 k-points, with a search for the band edges over many further k-points): 34 s on 16 vCPUs (Intel Xeon)."]}}